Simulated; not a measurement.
{"formula": "SrYSi3", "space_group": "Cmcm", "property": "relaxed structure and formation energy", "method": {"name": "r²SCAN", "program": "dft", "known_error": "On alloys and other crystals with few anions or none in our tests, it missed measured formation enthalpies by 0.05 eV per atom and volumes by 1.5% on average. Its competing phases and elements may have used any of our builds. Put on one zero, their energies agreed within 0.13 meV per atom in nine of ten, but about one magnetic run in fifty ended in another state."}, "notes": ["A learned potential took the relaxation's first steps, and DFT finished it. No distortion of lower symmetry was looked for, except any that an order of spins or orbitals brings, so the crystal may be unstable against one.", "The hull is built from a list of measured and predicted phases of these elements, in the same method. Most of those were relaxed by a learned potential and then loosely by DFT, which in a few left the potential's cell as it was.", "In our tests the cohesive energies of 22 transition metals missed by 0.4 eV per atom on average, and a compound carries its elements' errors in proportion.", "The states at the Fermi level are averaged over about 0.1 eV.", "A label such as Si1 counts that element's sites, in the structure's order.", "Our list of phases has no other structure of this formula, so none was compared."], "structure": {"cell": {"a": 4.526, "b": 24.854, "c": 3.93}, "sites": [["Sr", "4c", 0, 0.0729, 0.25], ["Y", "4c", 0, 0.7964, 0.25], ["Si", "4c", 0, 0.3774, 0.25], ["Si", "4c", 0, 0.4746, 0.25], ["Si", "4c", 0, 0.6796, 0.25]], "relaxed_in": "r²SCAN", "before_relaxation": {"source": "a calculated one from the Alexandria database", "space_group": "Cmcm", "cell": {"a": 4.51, "b": 24.956, "c": 3.943}, "sites": [["Sr", "4c", 0, 0.073, 0.25], ["Y", "4c", 0, 0.7967, 0.25], ["Si", "4c", 0, 0.377, 0.25], ["Si", "4c", 0, 0.4745, 0.25], ["Si", "4c", 0, 0.6803, 0.25]]}}, "values": {"formation_energy_eV_per_atom": -0.582, "energy_above_hull_meV_per_atom": 35, "cohesive_energy_eV_per_atom": 4.57, "band_gap_eV": 0.0, "states_at_fermi_level_per_eV_per_atom": 0.47, "unenhanced_sommerfeld_coefficient_mJ_per_K2_per_mol_of_atoms": 1.1, "density_g_per_cm3": 3.92, "volume_Å3_per_atom": 22.1, "magnetic_order": "none", "dimensions_of_bonding": 3, "is_polar": false, "nearest_neighbours_Å": {"Si–Si": 2.34, "Y–Si": 2.9, "Sr–Si": 3.22}, "neighbours": {"Sr": "12 Si at 3.22 to 3.49 Å, 2 Y at 3.80 Å and 2 Sr at 3.93 Å", "Y": "7 Si (1 at 2.90, 2 at 3.03 and 4 at 3.06 Å), 4 Y at 3.78 Å and 2 Sr at 3.80 Å", "Si1": "3 Si (1 at 2.41 and 2 at 2.42 Å), 2 Y at 3.03 Å and 4 Sr at 3.24 Å", "Si2": "3 Si (2 at 2.34 and 1 at 2.41 Å) and 6 Sr (4 at 3.22 and 2 at 3.33 Å)", "Si3": "2 Si at 2.42 Å (108° apart), 5 Y (1 at 2.90 and 4 at 3.06 Å) and 2 Sr at 3.49 Å"}, "lowest_mixture_of_other_formulas": [{"formula": "Y3Si5", "space_group": "P-62c", "share_of_atoms": 0.533, "formation_energy_eV_per_atom": -0.725, "structure_is_from": "our own calculations"}, {"formula": "SrSi", "space_group": "Cmcm", "share_of_atoms": 0.267, "formation_energy_eV_per_atom": -0.547, "structure_is_from": "the Materials Project"}, {"formula": "SrSi2", "space_group": "P4_132", "share_of_atoms": 0.2, "formation_energy_eV_per_atom": -0.424, "structure_is_from": "the Materials Project"}], "energy_above_that_mixture_meV_per_atom": 35}, "notes_on_the_results": {"notes": ["The formation energy is relative to fcc Sr (ferromagnetic in r²SCAN, unlike the real metal; the moments lower that metal by about 8 meV per Sr atom), hcp Y (ferromagnetic in r²SCAN, unlike the real metal; the moments lower that metal by about 40 meV per Y atom) and diamond Si.", "No lower state came from starting with parallel or opposed spins."]}, "run_times": {"relaxation_and_ground_state": ["The learned potential PET-MAD, first guess at the structure, which DFT may not use (10 atoms): 14 s on 4 vCPUs (AMD EPYC).", "r²SCAN single point, 9 runs (10 atoms): from 8 s (144 k-points, light settings) to 21 s (144 k-points, spin-polarised, light settings) on 4 vCPUs (AMD EPYC), summing to 2.0 min.", "r²SCAN single point, 4 runs (20 atoms, spin-polarised, light settings): from 10 s (100 k-points) to 17 s (98 k-points) on 16 vCPUs (AMD EPYC), summing to 53 s.", "r²SCAN relaxation (10 atoms, 168 k-points, 6 steps): 10 s on 16 vCPUs (AMD EPYC).", "r²SCAN single point with band energies (10 atoms, 200 k-points, bands at 179 k-points): 9 s on 16 vCPUs (AMD EPYC).", "Together these used 28 vCPU-minutes."]}}